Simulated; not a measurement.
{"formula": "MgFeSiO4", "space_group": "Pnma", "property": "relaxed structure and formation energy", "method": {"name": "r²SCAN+U (U = 2.5 eV on Fe)", "program": "dft", "known_error": "On oxides and halides with a U in our tests, it missed measured formation enthalpies by 0.03 eV per atom and volumes by 1% on average. Its competing phases and elements may have used any of our builds. Put on one zero, their energies agreed within 0.13 meV per atom in nine of ten, but about one magnetic run in fifty ended in another state."}, "notes": ["A learned potential took the relaxation's first steps, and DFT finished it. No distortion of lower symmetry was looked for, except any that an order of spins or orbitals brings, so the crystal may be unstable against one.", "The hull is built from a list of measured and predicted phases of these elements, in the same method. Most of those were relaxed by a learned potential and then loosely by DFT, which in a few left the potential's cell as it was.", "The energies of the metals with a U, and of O₂, F₂ and Cl₂, each have a shift that is fitted to measured formation enthalpies.", "A label such as O1 counts that element's sites, in the structure's order.", "The formation energy is relative to hcp Mg, Fe's fitted energy, diamond Si and O₂'s fitted energy.", "Our list of phases has no other structure of this formula, so none was compared.", "The relaxed crystal is itself among the listed phases, one from the Materials Project.", "In our tests on oxides, the gap in r²SCAN with a U missed measured ones by 0.5 eV on average, and was about as often too wide as too narrow.", "r²SCAN+U can choose the wrong magnetic order, or give one to a crystal that really has none."], "caution": "Some of these results are doubtful; see the notes after them.", "structure": {"cell": {"a": 10.32, "b": 5.982, "c": 4.832}, "sites": [["Mg", "4c", 0.2226, 0.25, 0.4939], ["Fe", "4a", 0, 0, 0], ["Si", "4c", 0.4017, 0.25, 0.9301], ["O", "4c", 0.0498, 0.25, 0.7014], ["O", "4c", 0.4024, 0.25, 0.2672], ["O", "8d", 0.1676, 0.5342, 0.285]], "relaxed_in": "r²SCAN+U (U = 2.5 eV on Fe)", "before_relaxation": {"source": "a calculated one from the Materials Project", "space_group": "Pnma", "cell": {"a": 10.323, "b": 5.97, "c": 4.81}, "sites": [["Mg", "4c", 0.2223, 0.25, 0.4944], ["Fe", "4a", 0, 0, 0], ["Si", "4c", 0.4018, 0.25, 0.9308], ["O", "4c", 0.0496, 0.25, 0.7017], ["O", "4c", 0.4029, 0.25, 0.2701], ["O", "8d", 0.1674, 0.5337, 0.2848]]}}, "values": {"formation_energy_eV_per_atom": -2.681, "energy_above_hull_meV_per_atom": 2, "band_gap_eV": 3.33, "gap_is_direct": true, "least_direct_gap_eV": 3.33, "density_g_per_cm3": 3.83, "volume_Å3_per_atom": 10.65, "magnetic_order": "antiferromagnetic", "kind_of_order_is_decided_in_this_method": true, "net_moment_μB_per_formula_unit": 0.0, "dimensions_of_bonding": 3, "is_polar": false, "nearest_neighbours_Å": {"Si–O": 1.63, "Mg–O": 2.05, "Fe–O": 2.13}, "neighbours": {"Mg": "6 O at 2.05 to 2.22 Å [MgO₆ octahedron, angles 71 to 111°]", "Fe": "6 O (2 at 2.13, 2 at 2.14 and 2 at 2.22 Å) [FeO₆ octahedron, angles 73 to 107°]", "Si": "4 O (3 at 1.63 and 1 at 1.66 Å) [SiO₄ tetrahedron, angles 104 to 116°]", "O1": "1 Si at 1.66 Å, 1 Mg at 2.05 Å and 2 Fe at 2.14 Å", "O2": "1 Si at 1.63 Å, 2 Fe at 2.13 Å and 1 Mg at 2.16 Å", "O3": "1 Si at 1.63 Å, 2 Mg at 2.06 and 2.22 Å and 1 Fe at 2.22 Å"}, "shortest_distances_of_other_pairs_Å": {"Fe–Si": 2.75, "Mg–Si": 2.8, "Fe–Fe": 2.99, "Mg–Fe": 3.23, "Si–Si": 3.68, "Mg–Mg": 3.89}, "lowest_mixture_of_other_formulas": [{"formula": "Fe2SiO4", "space_group": "Pnma", "share_of_atoms": 0.5, "formation_energy_eV_per_atom": -2.203, "structure_is_from": "the Materials Project"}, {"formula": "Mg2SiO4", "space_group": "Pnma", "share_of_atoms": 0.5, "formation_energy_eV_per_atom": -3.164, "structure_is_from": "the Materials Project"}], "energy_above_that_mixture_meV_per_atom": 2}, "notes_on_the_results": {"notes": ["Through its 6 O, Mg shares edges with 2 Fe and 1 Si, and corners with 4 Mg (Mg–O–Mg 131°), 4 Fe and 4 Si. Through its 6 O, Fe shares edges with 2 Mg, 2 Fe and 2 Si, and corners with 4 Mg and 2 Si. Through its 4 O, Si shares edges with 1 Mg and 2 Fe, and corners with 4 Mg and 2 Fe.", "Occupations of the d shells' natural orbitals, out of 1 for each spin, with U = 2.5 eV on Fe: Fe, majority 1.00 × 4, 0.99 and minority 0.98, 0.12, 0.10, 0.03 × 2.", "The electrons with a U may settle in several states, and this is the lowest that a search found in this cell.", "The band gap is direct, at Γ."]}, "run_times": {"relaxation_and_ground_state": ["The learned potential PET-OMat, first guess at the structure, which DFT may not use (28 atoms): 9 s on 4 vCPUs (AMD EPYC).", "r²SCAN+U single point, 14 runs (28 atoms): from 13 s (24 k-points, light settings) to 39 s (36 k-points, spin-polarised) on 4 vCPUs, summing to 5.3 min.", "r²SCAN+U single point, 13 runs (spin-polarised): from 8 s (56 atoms, 12 k-points, light settings) to 33 s (28 atoms, 140 k-points) on 16 vCPUs (AMD EPYC), summing to 3.4 min.", "r²SCAN+U search for the lowest filling of the orbitals, 2 runs (28 atoms, 8 k-points, spin-polarised, light settings): 24 s to 1.8 min each on 4 vCPUs (AMD EPYC).", "r²SCAN+U relaxation, 2 runs (28 atoms, spin-polarised, 5 steps): 15 s (36 k-points) and 27 s (140 k-points) on 16 vCPUs (AMD EPYC).", "r²SCAN+U single point with band energies, 2 runs (28 atoms, 140 k-points, spin-polarised): 15 s (bands at 6 k-points) and 35 s (bands at 92 k-points) on 16 vCPUs (AMD EPYC).", "Together these used 1.8 vCPU-hours."]}}